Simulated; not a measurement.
{"formula": "Hf3Al3C5", "space_group": "P6_3/mmc", "property": "optical response and colour of a metal", "method": {"name": "r²SCAN", "program": "dft", "known_error": "In our tests on 21 metals, its reflectance near 633 nm missed the measured one by 4 percentage points in the median, but by 19 to 28 in copper, TiN and AuAl₂, and in an earlier test by 38 in VN."}, "notes": ["The spectrum is that of independent particles, without local fields or spin–orbit coupling. The free electrons' damping isn't calculated, but taken as 0.1 eV. The transitions between bands are smeared by 0.1 eV, and their lifetimes, which would smooth peaks and dips, are left out.", "A reflectance is a flat surface's at normal incidence, and the colour is that of its mirror reflection in daylight. They and ε are means over polarisations. The film is free-standing and has that mean ε, and the sunlight is AM1.5G. The sphere is far smaller than the wavelength, and a value for a range is a mean over photon energy. The dip is the lowest clear local minimum from 390 to 750 nm, and its place is only rough.", "The lowest plasmon is taken as the first energy at which ε₁ rises through zero with an ε₂ under 2, or under 5 if that zero is sharp. The strongest peak of energy loss can lie far higher."], "values": {"unscreened_plasma_energy_of_free_electrons_eV": 3.64, "least_unscreened_plasma_energy_over_polarisations_eV": 0.55, "polarisation_of_plasmon_and_onset": "across c", "lowest_plasmon_eV": 1.2, "interband_onset_eV": 1.41, "width_of_clear_window_above_plasmon_eV": 0.21, "reflectance_percent": {"450 nm": 27, "550 nm": 26, "633 nm": 44, "650 nm": 47}, "permittivity_at_633_nm": {"ε1": 0.5, "ε2": 14}, "dip_in_reflectance": {"wavelength_nm": 520, "reflectance_percent": 24}, "interband_ε2": {"0.5 eV": 0.0, "0.75 eV": 0.0, "1 eV": 0.01, "1.25 eV": 0.33, "1.5 eV": 5.2, "2 eV": 12, "3 eV": 6.0, "5 eV": 8.3}, "colour_CIELAB": {"L*": 61, "a*": 16, "b*": 4, "C*": 16}, "sunlight_absorbed_by_an_opaque_piece_percent": 59, "daylight_through_a_10_nm_film_percent": 51, "width_of_hyperbolic_range_eV": 0.85, "absorption_of_a_small_sphere_in_water_um2_per_um3": {"400 to 700 nm": 12, "700 to 1350 nm": 8.8}, "mean_interband_ε2_from_800_to_2500_nm": 0.79}, "structure": {"cell": {"a": 3.318, "c": 27.395}, "sites": [["Hf", "2a", 0, 0, 0], ["Hf", "4f", "1/3", "2/3", 0.5944], ["Al", "2b", 0, 0, 0.25], ["Al", "4f", "1/3", "2/3", 0.1765], ["C", "2c", "1/3", "2/3", 0.25], ["C", "4e", 0, 0, 0.1509], ["C", "4f", "1/3", "2/3", 0.0497]], "relaxed_in": "r²SCAN", "starting_structure": "a calculated one from the Materials Project"}, "ground_state": {"method": "r²SCAN", "program": "dft", "energy_above_hull_meV_per_atom": 0, "magnetic_order": "none"}, "notes_on_the_results": {"notes": ["The free electrons' plasma energy is 3.64 eV (4.4 across c and 0.5 along c). The plasmon is given for light polarised across c, where the crystal conducts best. With the transitions between bands, the lowest plasmon lies at 1.20 eV, where that polarisation's ε₁ rises through zero and ε₂, with the free electrons' part, is 1.2. By axis, the lowest plasmons are: 1.20 eV across c and none under 8 eV (a zero at 2.15 eV is too damped) along c.", "Up to 8 eV, the mean ε₂ of the transitions between bands has local peaks of 21 at 1.8 eV and 11 at 6.7 eV. For light polarised across c, the ε₂ of the transitions between bands first reaches 1 at 1.41 eV. It stays under 1 from the plasmon up to 1.41 eV, which is a clear window of 0.21 eV.", "At 633 nm, by axis, ε is 0.45 + 8.5i across c and 0.61 + 24i along c. Depending on the polarisation, it reflects 38% across c and 56% along c, a contrast of 18 points.", "Between 0.5 and 5 eV, a small sphere of it in water absorbs with its most prominent peak at 1.09 eV, where its cross-section for each volume is 51 μm² per μm³ and ε is −3.5 + 1.5i for the polarisation that absorbs most. The sphere's plasmon needs ε₁ near −3.5 and a small ε₂.", "From 0.3 eV, the lowest energy that is looked at, to 1.15 eV the crystal is hyperbolic: ε₁ is negative for one polarisation and positive for another, and in both larger in size than ε₂. The loss matters least at 0.73 eV, where ε is −25 + 5.0i across c and 18 + 0.08i along c. Its upper end is set by the negative ε₁, where ε is −1.2 + 1.3i across c."]}, "run_times": {"this_property": ["r²SCAN single point with independent-particle optics (22 atoms, 338 k-points, 114 empty bands): 22 min on 4 vCPUs (AMD EPYC)."]}}